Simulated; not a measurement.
{"series": "Ions by the loss of H from SiH₃₋ₙBrₙ, in the gas", "what_changes": "the number of H ligands that Br replaces, n", "about": "These values are gathered from the members' own records, and the series may have further members that aren't given here. A pair of members is compared in the methods that have both. The methods disagree on it if two put it in opposite orders, each by more than any stated margin, and it's otherwise too close to tell if one is within that margin. Signs are counted likewise. A percentage is null where the mean size is within the margin. Agreement between methods doesn't show that they're right.", "quantities": [{"quantity": "the threshold at 0 K of dissociative attachment, with the electron on what is lost, in eV", "methods_and_checks": ["A threshold is the least energy that an electron has to bring for the parts at rest, with no barrier or resonance calculated, and a negative one means that the step gives out energy. Single points in PySCF, in a triple-zeta basis with diffuse functions (quadruple zeta for CCSD(T)), on ωB97X-D3(BJ) structures, with a shared spin–orbit shift and, unless the value is vertical, zero-point energy. A member may never have been made. Each ion has the lowest form that any start reached. Other isomers weren't searched for, and may lie lower. Thresholds of attachment aren't checked against measurements."], "members": [{"member": "e⁻ + SiH3 → SiH2 + H⁻", "ωB97M-V": 2.05, "PBE0-D3(BJ)": 2.45, "r²SCAN-D4": 2.54, "B2GP-PLYP-D3(BJ)": 2.44, "CCSD(T)": 2.21}, {"member": "e⁻ + SiH2Br → SiHBr + H⁻", "ωB97M-V": 1.61, "PBE0-D3(BJ)": 1.99, "r²SCAN-D4": 2.05, "B2GP-PLYP-D3(BJ)": 1.99, "CCSD(T)": 1.76}, {"member": "e⁻ + SiHBr2 → SiBr2 + H⁻", "ωB97M-V": 1.12, "PBE0-D3(BJ)": 1.49, "r²SCAN-D4": 1.53, "B2GP-PLYP-D3(BJ)": 1.5, "CCSD(T)": 1.29}], "agreement": {"margin": 0.05, "all methods": {"on_each_member's_sign": {"agree": 3, "disagree": 0}, "on_each_pair's_order": {"agree": 3, "disagree": 0}}, "PBE0-D3(BJ) against ωB97M-V": {"on_each_member's_sign": {"agree": 3, "disagree": 0}, "on_each_pair's_order": {"agree": 3, "disagree": 0}, "mean_difference": 0.383, "mean_absolute_difference_as_percent_of_the_mean_size": 24.1, "mean_absolute_difference_in_changes_between_members_as_percent_of_their_mean_size": 3.2}, "r²SCAN-D4 against ωB97M-V": {"on_each_member's_sign": {"agree": 3, "disagree": 0}, "on_each_pair's_order": {"agree": 3, "disagree": 0}, "mean_difference": 0.447, "mean_absolute_difference_as_percent_of_the_mean_size": 28.0, "mean_absolute_difference_in_changes_between_members_as_percent_of_their_mean_size": 8.6}, "B2GP-PLYP-D3(BJ) against ωB97M-V": {"on_each_member's_sign": {"agree": 3, "disagree": 0}, "on_each_pair's_order": {"agree": 3, "disagree": 0}, "mean_difference": 0.383, "mean_absolute_difference_as_percent_of_the_mean_size": 24.1, "mean_absolute_difference_in_changes_between_members_as_percent_of_their_mean_size": 1.1}, "CCSD(T) against ωB97M-V": {"on_each_member's_sign": {"agree": 3, "disagree": 0}, "on_each_pair's_order": {"agree": 3, "disagree": 0}, "mean_difference": 0.16, "mean_absolute_difference_as_percent_of_the_mean_size": 10.0, "mean_absolute_difference_in_changes_between_members_as_percent_of_their_mean_size": 2.2}}}, {"quantity": "the threshold at 0 K of dissociative ionisation, in eV", "methods_and_checks": ["A threshold is the least energy that an electron has to bring for the parts at rest, with no barrier or resonance calculated, and a negative one means that the step gives out energy. Single points in PySCF, in a triple-zeta basis with diffuse functions (quadruple zeta for CCSD(T)), on ωB97X-D3(BJ) structures, with a shared spin–orbit shift and, unless the value is vertical, zero-point energy. A member may never have been made. Each ion has the lowest form that any start reached. Other isomers weren't searched for, and may lie lower. The check that follows covers only the members that are marked as within it. On 16 measured thresholds of dissociative ionisation (of halomethanes, three hydrides and three carbonyls), ωB97M-V is off by a mean of 0.25 eV (2.1%), which passes the limit of 3% that was set beforehand, as do its trends."], "members": [{"member": "e⁻ + SiH3 → SiH2⁺ + H + 2 e⁻", "ωB97M-V": 11.86, "PBE0-D3(BJ)": 11.96, "r²SCAN-D4": 12.09, "B2GP-PLYP-D3(BJ)": 11.85, "CCSD(T)": 12.03}, {"member": "e⁻ + SiH2Br → SiHBr⁺ + H + 2 e⁻", "ωB97M-V": 11.38, "PBE0-D3(BJ)": 11.43, "r²SCAN-D4": 11.49, "B2GP-PLYP-D3(BJ)": 11.38, "CCSD(T)": 11.51}, {"member": "e⁻ + SiHBr2 → SiBr2⁺ + H + 2 e⁻", "ωB97M-V": 11.16, "PBE0-D3(BJ)": 11.18, "r²SCAN-D4": 11.21, "B2GP-PLYP-D3(BJ)": 11.15, "CCSD(T)": 11.27}], "agreement": {"margin": 0.05, "all methods": {"on_each_member's_sign": {"agree": 3, "disagree": 0}, "on_each_pair's_order": {"agree": 3, "disagree": 0}}, "PBE0-D3(BJ) against ωB97M-V": {"on_each_member's_sign": {"agree": 3, "disagree": 0}, "on_each_pair's_order": {"agree": 3, "disagree": 0}, "mean_difference": 0.0567, "mean_absolute_difference_as_percent_of_the_mean_size": 0.5, "mean_absolute_difference_in_changes_between_members_as_percent_of_their_mean_size": 11.4}, "r²SCAN-D4 against ωB97M-V": {"on_each_member's_sign": {"agree": 3, "disagree": 0}, "on_each_pair's_order": {"agree": 3, "disagree": 0}, "mean_difference": 0.13, "mean_absolute_difference_as_percent_of_the_mean_size": 1.1, "mean_absolute_difference_in_changes_between_members_as_percent_of_their_mean_size": 25.7}, "B2GP-PLYP-D3(BJ) against ωB97M-V": {"on_each_member's_sign": {"agree": 3, "disagree": 0}, "on_each_pair's_order": {"agree": 3, "disagree": 0}, "mean_difference": -0.00667, "mean_absolute_difference_as_percent_of_the_mean_size": 0.1, "mean_absolute_difference_in_changes_between_members_as_percent_of_their_mean_size": 1.4}, "CCSD(T) against ωB97M-V": {"on_each_member's_sign": {"agree": 3, "disagree": 0}, "on_each_pair's_order": {"agree": 3, "disagree": 0}, "mean_difference": 0.137, "mean_absolute_difference_as_percent_of_the_mean_size": 1.2, "mean_absolute_difference_in_changes_between_members_as_percent_of_their_mean_size": 8.6}}}, {"quantity": "the threshold at 0 K of dissociative attachment, with the electron on what remains, in eV", "methods_and_checks": ["A threshold is the least energy that an electron has to bring for the parts at rest, with no barrier or resonance calculated, and a negative one means that the step gives out energy. Single points in PySCF, in a triple-zeta basis with diffuse functions (quadruple zeta for CCSD(T)), on ωB97X-D3(BJ) structures, with a shared spin–orbit shift and, unless the value is vertical, zero-point energy. A member may never have been made. Each ion has the lowest form that any start reached. Other isomers weren't searched for, and may lie lower. Thresholds of attachment aren't checked against measurements."], "members": [{"member": "e⁻ + SiH3 → SiH2⁻ + H", "ωB97M-V": 1.84, "PBE0-D3(BJ)": 1.79, "r²SCAN-D4": 1.84, "B2GP-PLYP-D3(BJ)": 1.92, "CCSD(T)": 1.86}, {"member": "e⁻ + SiH2Br → SiHBr⁻ + H", "ωB97M-V": 1.18, "PBE0-D3(BJ)": 1.15, "r²SCAN-D4": 1.23, "B2GP-PLYP-D3(BJ)": 1.23, "CCSD(T)": 1.19}, {"member": "e⁻ + SiHBr2 → SiBr2⁻ + H", "ωB97M-V": 0.54, "PBE0-D3(BJ)": 0.53, "r²SCAN-D4": 0.63, "B2GP-PLYP-D3(BJ)": 0.58, "CCSD(T)": 0.56}], "agreement": {"margin": 0.05, "all methods": {"on_each_member's_sign": {"agree": 3, "disagree": 0}, "on_each_pair's_order": {"agree": 3, "disagree": 0}}, "PBE0-D3(BJ) against ωB97M-V": {"on_each_member's_sign": {"agree": 3, "disagree": 0}, "on_each_pair's_order": {"agree": 3, "disagree": 0}, "mean_difference": -0.03, "mean_absolute_difference_as_percent_of_the_mean_size": 2.5, "mean_absolute_difference_in_changes_between_members_as_percent_of_their_mean_size": 3.1}, "r²SCAN-D4 against ωB97M-V": {"on_each_member's_sign": {"agree": 3, "disagree": 0}, "on_each_pair's_order": {"agree": 3, "disagree": 0}, "mean_difference": 0.0467, "mean_absolute_difference_as_percent_of_the_mean_size": 3.9, "mean_absolute_difference_in_changes_between_members_as_percent_of_their_mean_size": 6.9}, "B2GP-PLYP-D3(BJ) against ωB97M-V": {"on_each_member's_sign": {"agree": 3, "disagree": 0}, "on_each_pair's_order": {"agree": 3, "disagree": 0}, "mean_difference": 0.0567, "mean_absolute_difference_as_percent_of_the_mean_size": 4.8, "mean_absolute_difference_in_changes_between_members_as_percent_of_their_mean_size": 3.1}, "CCSD(T) against ωB97M-V": {"on_each_member's_sign": {"agree": 3, "disagree": 0}, "on_each_pair's_order": {"agree": 3, "disagree": 0}, "mean_difference": 0.0167, "mean_absolute_difference_as_percent_of_the_mean_size": 1.4, "mean_absolute_difference_in_changes_between_members_as_percent_of_their_mean_size": 0.8}}}]}